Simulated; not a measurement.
{"formula": "Sr6YAl(BO3)6", "space_group": "R-3", "property": "large polarons", "method": {"name": "r²SCAN, by Fröhlich's model and Feynman's solution of it, from the band masses, the Born charges and the vibrations at Γ", "program": "dft", "known_error": "In our tests on six simple semiconductors and halides, the electrons' coupling lay within 20% of the value that follows from measurements in five (listed by Devreese, arXiv:cond-mat/0004497) and was half of it in CuCl (whose measured phonon we took from memory), and holes, edges of d or f bands and compounds of Pb, Bi or Po weren't tested."}, "notes": ["Masses are in electron masses, at the polar phonons' energy from each band edge, and α is the Fröhlich coupling. The model leaves out short-range forces, which can trap a carrier whatever its α.", "Here k is in the reciprocal vectors of the cell that is given.", "The remaining notes are on the crystal's structure and ground state.", "The gap in r²SCAN is typically 20 to 30% too narrow, by our tests."], "caution": "Some of these results are doubtful; see the notes after them.", "values": {"electron_frohlich_coupling": 2.76, "electron_polaron_binding_meV": 163, "electron_polaron_mass_m_e": 0.94, "hole_frohlich_coupling": 14.8, "hole_polaron_binding_meV": null, "hole_polaron_mass_m_e": null, "mean_longitudinal_polar_phonon_meV": 57}, "structure": {"cell": {"a": 12.164, "c": 9.089}, "sites": [["Sr", "18f", 0.042, 0.4725, 0.3045], ["Y", "3a", 0, 0, 0], ["Al", "3b", 0, 0, 0.5], ["B", "18f", 0.0573, 0.1901, 0.244], ["O", "18f", 0.0088, 0.2633, 0.195], ["O", "18f", 0.0312, 0.8701, 0.151], ["O", "18f", 0.0413, 0.1494, 0.3884]], "relaxed_in": "r²SCAN", "starting_structure": "a calculated one from the Materials Cloud three-dimensional crystals database, as copied in the data set Massive Atomic Diversity"}, "ground_state": {"method": "r²SCAN", "program": "dft", "energy_above_hull_meV_per_atom": 0, "magnetic_order": "none"}, "notes_on_the_results": {"notes": ["ε∞ is 3.01 and ε₀ is 10.2, and 1/ε∞ − 1/ε₀, as a mean over directions, is 0.234. The longitudinal polar modes that screen most lie between 30 and 167 meV. One mean stands for them only roughly.", "Electrons, at Γ: the conductivity mass is 0.53, and α uses ⟨√m⟩² = 0.52. Summed over the polar modes, α is 2.76, and with a mean phonon of 57 meV the length √(ħ/2mω) is 11.3 Å. The polaron is bound by 163 meV, and its mass is 0.94.", "Holes, at a point near k = (0.67, −0.56, 0.17): the conductivity mass is 18, and α uses ⟨√m⟩² = 15. Summed over the polar modes, α is 14.78, and with a mean phonon of 57 meV the length √(ħ/2mω) is 2.1 Å. The polaron is bound by 1480 meV, and its mass is 15000. By direction and band, the masses run from about 6.2 to 42 or more, so one mass stands for them only roughly. The polaron's binding and mass count as no value, since so strongly coupled a carrier may well trap itself and hop, which a large polaron's model doesn't describe.", "Each band within 0.12 eV of an edge is calculated out to 0.4 Å⁻¹ from it, and interpolated smoothly between the calculated directions. The conductivity mass is from the carriers' mean squared speed in those bands, by Boltzmann's weights. Their kT is set to two fifths of the phonons' energy, so that a parabolic band's current would be carried at that energy.", "For the coupling and the range of masses, a band is taken as a parabola in each direction, which understates α and the polaron's mass where it flattens further out. Where it doesn't reach the phonons' energy, the parabola is fitted where it comes nearest to that, and is rough. In the coupling, a split-off band counts by its Boltzmann factor at 300 K, or is left out if it's over 0.04 eV away and flat in some direction. A polaron's mass is the conductivity mass times the factor that Feynman's whole solution gives for the ellipsoid that best fits its band."]}, "run_times": {"this_property": ["r²SCAN DFPT Γ-point phonons, permittivity and Born charges with their ground state (32 atoms, 3×3×3 k-mesh, further k-points of its own for the field's response): 59 s on 16 vCPUs (AMD EPYC).", "r²SCAN single point with band energies, 2 runs (32 atoms, 3×3×3 k-mesh): 20 s (bands at 77 k-points) and 48 s (bands at 393 k-points) on 16 vCPUs (AMD EPYC).", "r²SCAN single point with band energies (32 atoms, 3×3×3 k-mesh, bands at 1 k-point): 10 s on 4 vCPUs (AMD EPYC).", "Together these used 35 vCPU-minutes."]}}